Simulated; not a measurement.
{"formula": "FeMoO4", "space_group": "P2_1/c", "property": "Bader charges", "method": {"name": "r²SCAN+U (U = 2.5 eV on Fe and 2.7 eV on Mo), with Bader's analysis of the density", "program": "our DFT code", "known_error": "In our tests on over 100 crystals, our DFT code's and VASP's mean charges of an element differed by 0.01 e in the median, and by about 0.3 e at most, in perchlorates, where our DFT code's match a calculation with all the electrons."}, "notes": ["Sites are numbered by element in the order of the structure's list, and are given only where an element's atoms differ by 0.05 e or more.", "A Bader charge is not an oxidation state: in a salt it's usually smaller, and in an alloy it also counts how the atoms share the space.", "Our own script averages the atoms' charges, and gives any maximum of the density on a bond between two like atoms of a non-metal or metalloid to those atoms.", "The remaining notes are on the crystal's structure and ground state.", "In our tests on oxides, the gap in r²SCAN with a U missed measured ones by 0.5 eV on average, and was about as often too wide as too narrow.", "r²SCAN+U can choose the wrong magnetic order, or give one to a crystal that really has none."], "caution": "The crystal's structure or ground state is in some doubt; see the notes after the results.", "structure": {"cell": {"a": 5.48, "b": 8.61, "c": 8.156, "beta": 122.52}, "sites": [["Fe", "4e", 0.1536, 0.0487, 0.3839], ["Mo", "4e", 0.3567, 0.6895, 0.6044], ["O", "4e", 0.1338, 0.6396, 0.0409], ["O", "4e", 0.1945, 0.5638, 0.4049], ["O", "4e", 0.3006, 0.25, 0.8393], ["O", "4e", 0.3991, 0.5938, 0.8129]], "relaxed_in": "r²SCAN+U (U = 2.5 eV on Fe and 2.7 eV on Mo)", "starting_structure": "a calculated one from the Alexandria database"}, "values": {"mean_charges_e": {"Fe": 1.57, "Mo": 2.77, "O": -1.09}, "charges_of_unlike_sites_e": {"O1": -1.14, "O2": -1.03, "O3": -1.04, "O4": -1.13}, "mean_basin_volumes_Å3": {"Fe": 9.8, "Mo": 10.9, "O": 15.1}}, "ground_state": {"method": "r²SCAN+U", "program": "our DFT code", "energy_above_hull_meV_per_atom": 34, "magnetic_order": "antiferromagnetic"}, "notes_on_the_results": {"notes": ["The remaining notes are on the crystal's structure and ground state.", "Another structure of this formula, one built by analogy with a form of MnMoO₄, in space group P2/c, lies 26 meV per atom below the crystal.", "Another structure of this formula, one from the Materials Project in space group P-1, lies 14 meV per atom below the crystal."]}, "run_times": {"this_property": ["Our DFT code, r²SCAN+U single point with Bader charges (48 atoms, 60 k-points, spin-polarised): 5.3 min on 16 vCPUs (Intel Xeon)."]}}